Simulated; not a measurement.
{"formula": "Rb2PdI2Br4", "space_group": "I4/mmm", "property": "shifts of the vibrations at Γ with pressure", "method": {"name": "harmonic modes at Γ, from force constants by displacements in r²SCAN+rVV10, in cells with 2% less and more volume, with the shape and atoms relaxed", "program": "The DFT code, with our own scripts for the modes and their slopes", "known_error": "In our tests on 14 insulators without moments, half of 62 measured slopes, all under 10 cm⁻¹ per GPa, were met within 0.4, and nine in ten within 1.1."}, "notes": ["A Grüneisen parameter is −d ln ν/d ln V, and a slope is that times the frequency over the bulk modulus, both at zero pressure and 0 K.", "Under 50 cm⁻¹ neither a Grüneisen parameter nor a slope counts as a value, since a small error in the forces can change them much.", "In our tests, two codes' Grüneisen parameters differed by up to 0.15 for lines above 170 cm⁻¹, and mostly by up to 0.4 for those from 90 to 150, and none under 90 was compared. For a line near 90 cm⁻¹ that pressure softens fast, they were −5.9 and −4.4.", "Polar modes are taken at their transverse frequencies.", "The values leave out spin–orbit coupling.", "The remaining notes are on the crystal's structure and ground state.", "With spin–orbit coupling a gap in r²SCAN+rVV10 is usually too narrow, so it needn't be nearer the real one than the gap without."], "caution": "The crystal's structure or ground state is in some doubt; see the notes after the results.", "structure": {"cell": {"a": 8.266, "c": 8.796}, "sites": [["Rb", "4d", 0, 0.5, 0.25], ["Pd", "2a", 0, 0, 0], ["I", "4e", 0, 0, 0.3364], ["Br", "8h", 0.2101, 0.2101, 0]], "relaxed_in": "r²SCAN+rVV10", "starting_structure": "a measured one from the Crystallography Open Database"}, "values": {"highest_mode_slope_cm-1_per_GPa": 5.3, "highest_mode_gruneisen_parameter": 0.39, "least_gruneisen_parameter_of_modes_from_50_cm-1": -0.3, "modes": [{"frequency_cm-1": 32, "symmetry": "Eg", "allowed_in": "Raman", "gruneisen_parameter": null, "slope_cm-1_per_GPa": null, "kinetic_energy_and_motion": "Rb 71%, Br 28%"}, {"frequency_cm-1": 39, "symmetry": "A2g", "allowed_in": "neither Raman nor infrared", "gruneisen_parameter": null, "slope_cm-1_per_GPa": null, "kinetic_energy_and_motion": "Br 100%; turns PdBr₄ groups"}, {"frequency_cm-1": 43, "symmetry": "Eu", "allowed_in": "infrared", "gruneisen_parameter": null, "slope_cm-1_per_GPa": null, "kinetic_energy_and_motion": "Rb 66%, I 29%"}, {"frequency_cm-1": 48, "symmetry": "A2u", "allowed_in": "infrared", "gruneisen_parameter": null, "slope_cm-1_per_GPa": null, "kinetic_energy_and_motion": "Rb 56%, I 43%"}, {"frequency_cm-1": 55, "symmetry": "Eg", "allowed_in": "Raman", "gruneisen_parameter": 1.6, "slope_cm-1_per_GPa": 4.5, "kinetic_energy_and_motion": "I 48%, Br 32%, Rb 20%"}, {"frequency_cm-1": 64, "symmetry": "A2u", "allowed_in": "infrared", "gruneisen_parameter": 4.7, "slope_cm-1_per_GPa": 15.6, "kinetic_energy_and_motion": "Br 30%, I 27%, Rb 23%; stretches Pd–I"}, {"frequency_cm-1": 64, "symmetry": "B1g", "allowed_in": "Raman", "gruneisen_parameter": 1.2, "slope_cm-1_per_GPa": 4.0, "kinetic_energy_and_motion": "Rb 95%"}, {"frequency_cm-1": 66, "symmetry": "Eu", "allowed_in": "infrared", "gruneisen_parameter": 2.4, "slope_cm-1_per_GPa": 8.3, "kinetic_energy_and_motion": "Br 40%, I 36%"}, {"frequency_cm-1": 68, "symmetry": "B1u", "allowed_in": "neither Raman nor infrared", "gruneisen_parameter": 1.1, "slope_cm-1_per_GPa": 4.0, "kinetic_energy_and_motion": "Br 100%; bends PdBr₄ groups"}, {"frequency_cm-1": 70, "symmetry": "Eg", "allowed_in": "Raman", "gruneisen_parameter": 2.5, "slope_cm-1_per_GPa": 9.3, "kinetic_energy_and_motion": "I 51%, Br 40%"}, {"frequency_cm-1": 109, "symmetry": "B1g", "allowed_in": "Raman", "gruneisen_parameter": 0.8, "slope_cm-1_per_GPa": 4.4, "kinetic_energy_and_motion": "Br 95%; bends PdBr₄ groups"}, {"frequency_cm-1": 119, "symmetry": "A2u", "allowed_in": "infrared", "gruneisen_parameter": 1.1, "slope_cm-1_per_GPa": 7.0, "kinetic_energy_and_motion": "Pd 66%, Br 32%; bends PdBr₄ groups"}, {"frequency_cm-1": 121, "symmetry": "Eu", "allowed_in": "infrared", "gruneisen_parameter": 0.8, "slope_cm-1_per_GPa": 4.9, "kinetic_energy_and_motion": "Br 80%; bends PdBr₄ groups"}, {"frequency_cm-1": 123, "symmetry": "A1g", "allowed_in": "Raman", "gruneisen_parameter": -0.3, "slope_cm-1_per_GPa": -1.8, "kinetic_energy_and_motion": "I 95%; stretches I–I"}, {"frequency_cm-1": 179, "symmetry": "B2g", "allowed_in": "Raman", "gruneisen_parameter": 0.48, "slope_cm-1_per_GPa": 4.5, "kinetic_energy_and_motion": "Br 100%; stretches Pd–Br antisymmetrically"}, {"frequency_cm-1": 196, "symmetry": "A1g", "allowed_in": "Raman", "gruneisen_parameter": 0.52, "slope_cm-1_per_GPa": 5.3, "kinetic_energy_and_motion": "Br 95%; stretches Pd–Br symmetrically"}, {"frequency_cm-1": 258, "symmetry": "Eu", "allowed_in": "infrared", "gruneisen_parameter": 0.39, "slope_cm-1_per_GPa": 5.3, "kinetic_energy_and_motion": "Pd 62%, Br 38%; stretches Pd–Br antisymmetrically"}], "bulk_modulus_GPa": 19, "percent_change_of_axes_for_1_percent_of_volume": {"a": 0.36, "c": 0.28}}, "ground_state": {"method": "r²SCAN+rVV10", "program": "dft", "energy_above_hull_meV_per_atom": 7, "magnetic_order": "none"}, "notes_on_the_results": {"notes": ["A separate calculation of its harmonic spectrum, by frozen waves, found no imaginary mode at its own wavevectors.", "The remaining notes are on the crystal's structure and ground state.", "Its volume ends 6% smaller than in the measured structure from which it began, which is beyond the usual error.", "In r²SCAN+rVV10, a gap as narrow as this crystal's is often half the real one, or less."]}, "run_times": {"this_property": ["r²SCAN+rVV10 relaxation in a fixed cell, 5 runs (9 atoms, 5×5×5 k-mesh): from 7 s (1 step) to 13 s (3 steps) on 16 vCPUs (AMD EPYC), summing to 52 s.", "r²SCAN+rVV10 finite-difference Γ-point phonons with their ground state, 4 runs (9 atoms): from 77 s (5×5×5 k-mesh) to 4.3 min (8×8×8 k-mesh) on 16 vCPUs (Intel Xeon), summing to 10 min.", "Together these used 3.0 vCPU-hours."]}}